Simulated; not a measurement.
{"formula": "Ni2HfSn", "space_group": "Fm-3m", "property": "sound speeds, the Debye temperature, and rough estimates of the thermal conductivity", "method": {"name": "Christoffel's equation for sound, starting from the crystal as relaxed in BLYP", "program": "dft", "run_in": "BLYP", "by_quantity": ["Debye temperature, longitudinal speed of sound, transverse speed of sound: BLYP, from the elastic constants"], "in_general": "The elastic constants, from strained cells in the ground state's own method, give the speeds and the Debye temperature. Cahill's model gives the conductivity of a glass, and Slack's formula a rough one for the crystal, with no scattering calculated and the anharmonicity guessed from Poisson's ratio. In our test on 51 measured crystals, with r²SCAN's elastic constants, Slack's was typically off by a factor of 2.6, either way. The ground state's own program gives the stresses. Our own scripts fit the elastic constants to them, and apply the published formulas."}, "structure": {"cell": {"a": 6.382}, "sites": [["Ni", "8c", 0.25, 0.25, 0.25], ["Hf", "4a", 0, 0, 0], ["Sn", "4b", 0.5, 0.5, 0.5]], "relaxed_in": "BLYP", "starting_structure": "a measured one from the Crystallography Open Database"}, "values": {"longitudinal_sound_speed_of_a_polycrystal_in_km/s": 4.13, "shear_sound_speed_of_a_polycrystal_in_km/s": 1.82, "Debye_mean_of_the_sound_speeds_in_km/s": 2.02, "highest_sound_speed_in_any_direction_in_km/s": 4.43, "lowest_sound_speed_in_any_direction_in_km/s": 1.28, "acoustic_impedance_of_a_polycrystal_in_MRayl": 43.7, "Debye_temperature_from_the_elastic_constants_in_K": 237, "least_lattice_thermal_conductivity_at_300_K_by_Cahill's_model_in_W/(m_K)": 0.63, "lattice_thermal_conductivity_at_300_K_by_Slack's_formula_in_W/(m_K)": null}, "notes_on_the_results": {"notes": ["Sound, from the elastic constants by the DFT code's BLYP: in a polycrystal 4.13 km/s lengthwise and 1.82 in shear, from a bulk modulus of 134 GPa, a shear modulus of 35.0 GPa and a density of 10.60 g/cm³. Its acoustic impedance is 43.7 MRayl.", "The three waves' speeds in km/s are 3.85, 2.29 and 2.29 along a. Over all directions they range from 1.28 to 4.43.", "Debye temperature: 237 K, from a mean speed of 2.02 km/s, which is over the single crystal's directions and weights the slowest waves most.", "Cahill's model gives 0.63 W/(m K) at 300 K for the conductivity that its lattice would have as a glass, which is roughly the least that it could have.", "In BLYP it is a metal, whose electrons carry and scatter heat, so Slack's estimate is left out."]}, "run_times": {"this_calculation": ["BLYP relaxation in a fixed cell for the elastic constants, 2 runs (4 atoms, 16×16×16 k-mesh, 3 steps): 16 to 27 s each on 16 vCPUs."]}}